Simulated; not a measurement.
{"formula": "Na2Mg2RuH8", "space_group": "Pbam", "property": "Mössbauer parameters", "of": {"nucleus": "99Ru"}, "method": {"name": "r²SCAN", "program": "dft", "known_error": "In our tests its isomer shifts missed 11 measured ones by 0.06 mm/s on average, of a range of 1.9."}, "notes": ["The parameters are for atoms at rest. Velocities are for the γ ray of 89.4 keV. The coupling is eQVzz, for the excited level's tabulated quadrupole moment Q of +231 mb (Stone, IAEA, INDC(NDS)-0833, 2021).", "The isomer shift is against Ru metal, from the density at the nucleus by a straight line that is fitted to the measured shifts of 11 sites. Four of those are complex ions, which we calculated in salts of our own choice. We haven't compared this nucleus's calculated couplings with measured ones.", "The remaining notes are on the crystal's structure and ground state.", "The gap in r²SCAN is typically 20 to 30% too narrow, by our tests."], "structure": {"cell": {"a": 5.337, "b": 11.005, "c": 4.619}, "sites": [["Na", "4g", 0.0016, 0.3595, 0], ["Mg", "4h", 0.041, 0.868, 0.5], ["Ru", "2a", 0, 0, 0], ["H", "4g", 0.0394, 0.847, 0], ["H", "4h", 0.1434, 0.2808, 0.5], ["H", "8i", 0.2264, 0.0137, 0.2528]], "relaxed_in": "r²SCAN", "starting_structure": "a calculated one from the Materials Cloud three-dimensional crystals database, as copied in the data set Massive Atomic Diversity"}, "values": {"sites": {"Ru": {"isomer_shift_mm_per_s": -0.19, "quadrupole_coupling_mm_per_s": 0.36, "Vzz_1e21_V_per_m2": 4.67, "asymmetry": 0.41, "Vzz_axis": "along b (towards a neighbouring H)"}}}, "ground_state": {"method": "r²SCAN", "program": "dft", "energy_above_hull_meV_per_atom": 0, "magnetic_order": "none"}, "notes_on_the_results": {"notes": ["By Löwdin's projections, Ru's d orbitals hold 7.84 electrons, and dxy + dx²−y² − (dxz + dyz)/2 − dz² is +0.02, with z along the axis of Vzz. These counts move charge from anions to cations, so they compare only between sites with like neighbours, and to about 0.03 electron. A positive imbalance makes Vzz more positive, but uneven p orbitals, which aren't counted, often outweigh it."]}, "run_times": {"this_property": ["r²SCAN single point with electric field gradients (26 atoms, 144 k-points): 5 s on 16 vCPUs (AMD EPYC).", "r²SCAN single point (26 atoms, 144 k-points): 8 s on 16 vCPUs (AMD EPYC).", "Together these used 3.5 vCPU-minutes."]}}